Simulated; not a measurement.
{"series": "Scattering at the faces of CoSi2 (fluorite), with one adsorbed O in the cell", "what_changes": "the face", "about": "These values are gathered from the members' own records, and the series may have further members that aren't given here. A pair of members is compared in the methods that have both. The methods disagree on it if two put it in opposite orders, each by more than any stated margin, and it's otherwise too close to tell if one is within that margin. Signs are counted likewise. A percentage is null where the mean size is within the margin. Agreement between methods doesn't show that they're right.", "quantities": [{"quantity": "the defect's cross-section, in Å²", "methods_and_checks": ["Plane-wave PAW DFT in the DFT code gave the probabilities with which the face reflects each Bloch state at the Fermi level of a half-infinite crystal into each other one. Boltzmann's equation then gave what that costs a current along the face, with the crystal's own band velocities and one mean free path for all states. Nothing is fitted. Structures were relaxed in r²SCAN (with rVV10 under a sheet), in cells about 1 nm wide, but for steps and ordered layers. A learned potential first relaxed any defects and roughness, and annealed or melted any cover that was laid at random, which may have ordered. All methods share those structures. Faces and their endings were chosen by their geometry, and not by their energies. drift_lost is 0 for a face that keeps every electron's velocity along it, and 1 for a diffuse one, and it passes 1 where electrons are turned back. One minus it is the specularity that gives a thick film the same resistivity under Fuchs' boundary condition on this crystal's own Fermi surface. That isn't the one that the free-electron formula would fit, nor the share that keeps its wavevector. The added resistivity times the thickness is for one such face on a film that is much thicker than the mean free path, and doesn't depend on that path. Both are means over the current's directions in the face, unless one is named. A point defect's cross-section is the rise in drift_lost over the flat bare face's, times the area for each defect. The atoms are frozen. Left out are roughness on scales beyond the cell, any conduction by surface states or by a covering layer itself, collisions while an electron lingers at the face, and a thin film's own quantised bands. This method missed its lab check. The main method differed from 14 measured rises in resistivity of thin single-crystal films, of 6 elemental metals, by a factor of 1.8 on average (all too low), with a guessed roughness or cover and the other face diffuse. In the one magnet it was over fourfold too low. It differed from 12 measured effects of covering or roughening a face by a factor of 2.0 on average, and on differences between one metal's covers did hardly better than predicting none. Nearly all of those measurements are from one laboratory. No compound has a firm check. Earlier calculations of scattering at faces missed too. For adsorbates in eight small cells, a cutoff of 570 eV, a thicker slab and a denser self-consistent mesh each moved drift_lost by at most 1.5%, four times the summed k-points by at most 3% (but one bare face's by 7%), and a deeper and finer relaxation by at most 6%. Cells 1.5 times as wide moved it by at most 3% for four rough faces and by +13% for an oxidised one, and raised four lone adsorbates' cross-sections by 0 to 23%. A smearing of 0.2 eV can itself change a face's reflections. Quantum wave packets, in tight-binding models fitted to DFT, were run on wide unrelaxed films 4 to 10 nm thick, with a lifetime of 15 fs. Their rise over the bulk's resistivity was the following multiple of this model's for the same finite film: 1.07 to 1.4 for rough Cu(111) and Cu(100), 1.4 to 1.6 for rough Rh(111), 1.6 to 2.4 for rough Mo(100), 0.8 to 0.9 for flat Cu(111), 1.2 to 1.3 for flat Rh(111), and 1.6 to 1.9 for flat Mo(100). On flat Cu(100) they gave a rise of 2 to 4%, where this model gives under 0.5%."], "members": [{"member": "CoSi2(111), ending in Si that lies 0.77 Å above the next layer, of Co", "note": "It has one in each 147 Å².", "r²SCAN": 42.9, "PBEsol": 41.3, "LAK": 41.7}, {"member": "CoSi2(100), ending in Si", "note": "It has one in each 113 Å². In this cell the flat bare face is reconstructed, with its outermost atoms 0.23 Å rms off the crystal's period. It may differ in another cell or when warm.", "r²SCAN": 0.7, "PBEsol": 0.8, "LAK": 0.7}, {"member": "CoSi2(110)", "note": "It has one in each 120 Å². In this cell the flat bare face is reconstructed, with its outermost atoms 0.06 Å rms off the crystal's period. It may differ in another cell or when warm.", "r²SCAN": 17.7, "PBEsol": 17.9, "LAK": 19.0}], "agreement": {"margin": 1.5, "all methods": {"on_each_member's_sign": {"agree": 2, "disagree": 0, "too_close_to_tell": 1}, "on_each_pair's_order": {"agree": 3, "disagree": 0}}, "PBEsol against r²SCAN": {"on_each_member's_sign": {"agree": 2, "disagree": 0, "too_close_to_tell": 1}, "on_each_pair's_order": {"agree": 3, "disagree": 0}, "mean_difference": -0.433, "mean_absolute_difference_as_percent_of_the_mean_size": 3.1, "mean_absolute_difference_in_changes_between_members_as_percent_of_their_mean_size": 4.3}, "LAK against r²SCAN": {"on_each_member's_sign": {"agree": 2, "disagree": 0, "too_close_to_tell": 1}, "on_each_pair's_order": {"agree": 3, "disagree": 0}, "mean_difference": 0.0333, "mean_absolute_difference_as_percent_of_the_mean_size": 4.1, "mean_absolute_difference_in_changes_between_members_as_percent_of_their_mean_size": 5.9}}}, {"quantity": "the rise in resistivity times thickness for one defect on each nm², in µΩ cm nm", "methods_and_checks": ["Plane-wave PAW DFT in the DFT code gave the probabilities with which the face reflects each Bloch state at the Fermi level of a half-infinite crystal into each other one. Boltzmann's equation then gave what that costs a current along the face, with the crystal's own band velocities and one mean free path for all states. Nothing is fitted. Structures were relaxed in r²SCAN (with rVV10 under a sheet), in cells about 1 nm wide, but for steps and ordered layers. A learned potential first relaxed any defects and roughness, and annealed or melted any cover that was laid at random, which may have ordered. All methods share those structures. Faces and their endings were chosen by their geometry, and not by their energies. drift_lost is 0 for a face that keeps every electron's velocity along it, and 1 for a diffuse one, and it passes 1 where electrons are turned back. One minus it is the specularity that gives a thick film the same resistivity under Fuchs' boundary condition on this crystal's own Fermi surface. That isn't the one that the free-electron formula would fit, nor the share that keeps its wavevector. The added resistivity times the thickness is for one such face on a film that is much thicker than the mean free path, and doesn't depend on that path. Both are means over the current's directions in the face, unless one is named. A point defect's cross-section is the rise in drift_lost over the flat bare face's, times the area for each defect. The atoms are frozen. Left out are roughness on scales beyond the cell, any conduction by surface states or by a covering layer itself, collisions while an electron lingers at the face, and a thin film's own quantised bands. This method missed its lab check. The main method differed from 14 measured rises in resistivity of thin single-crystal films, of 6 elemental metals, by a factor of 1.8 on average (all too low), with a guessed roughness or cover and the other face diffuse. In the one magnet it was over fourfold too low. It differed from 12 measured effects of covering or roughening a face by a factor of 2.0 on average, and on differences between one metal's covers did hardly better than predicting none. Nearly all of those measurements are from one laboratory. No compound has a firm check. Earlier calculations of scattering at faces missed too. For adsorbates in eight small cells, a cutoff of 570 eV, a thicker slab and a denser self-consistent mesh each moved drift_lost by at most 1.5%, four times the summed k-points by at most 3% (but one bare face's by 7%), and a deeper and finer relaxation by at most 6%. Cells 1.5 times as wide moved it by at most 3% for four rough faces and by +13% for an oxidised one, and raised four lone adsorbates' cross-sections by 0 to 23%. A smearing of 0.2 eV can itself change a face's reflections. Quantum wave packets, in tight-binding models fitted to DFT, were run on wide unrelaxed films 4 to 10 nm thick, with a lifetime of 15 fs. Their rise over the bulk's resistivity was the following multiple of this model's for the same finite film: 1.07 to 1.4 for rough Cu(111) and Cu(100), 1.4 to 1.6 for rough Rh(111), 1.6 to 2.4 for rough Mo(100), 0.8 to 0.9 for flat Cu(111), 1.2 to 1.3 for flat Rh(111), and 1.6 to 1.9 for flat Mo(100). On flat Cu(100) they gave a rise of 2 to 4%, where this model gives under 0.5%."], "members": [{"member": "CoSi2(111), ending in Si that lies 0.77 Å above the next layer, of Co", "note": "It has one in each 147 Å².", "r²SCAN": 8.1, "PBEsol": 7.68, "LAK": 7.95}, {"member": "CoSi2(100), ending in Si", "note": "It has one in each 113 Å². In this cell the flat bare face is reconstructed, with its outermost atoms 0.23 Å rms off the crystal's period. It may differ in another cell or when warm.", "r²SCAN": 0.12, "PBEsol": 0.14, "LAK": 0.12}, {"member": "CoSi2(110)", "note": "It has one in each 120 Å². In this cell the flat bare face is reconstructed, with its outermost atoms 0.06 Å rms off the crystal's period. It may differ in another cell or when warm.", "r²SCAN": 3.08, "PBEsol": 3.03, "LAK": 3.33}], "agreement": {"margin": 0.2, "all methods": {"on_each_member's_sign": {"agree": 2, "disagree": 0, "too_close_to_tell": 1}, "on_each_pair's_order": {"agree": 3, "disagree": 0}}, "PBEsol against r²SCAN": {"on_each_member's_sign": {"agree": 2, "disagree": 0, "too_close_to_tell": 1}, "on_each_pair's_order": {"agree": 3, "disagree": 0}, "mean_difference": -0.15, "mean_absolute_difference_as_percent_of_the_mean_size": 4.3, "mean_absolute_difference_in_changes_between_members_as_percent_of_their_mean_size": 5.5}, "LAK against r²SCAN": {"on_each_member's_sign": {"agree": 2, "disagree": 0, "too_close_to_tell": 1}, "on_each_pair's_order": {"agree": 3, "disagree": 0}, "mean_difference": 0.0333, "mean_absolute_difference_as_percent_of_the_mean_size": 3.5, "mean_absolute_difference_in_changes_between_members_as_percent_of_their_mean_size": 5.0}}}]}